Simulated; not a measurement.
{"material": "A free film of monoclinic (P2₁/c) HfO2 with (110) faces, 4 layers of cations thick, at its crystal's own lattice, bare", "series": ["A free film of monoclinic (P2₁/c) HfO2 with (110) faces, at its crystal's own lattice, bare. What changes is the thickness.", "A free film of HfO2 with faces that come from the fluorite cube's {110}, 4 layers of cations thick, at its crystal's own lattice, bare. What changes is the phase and its face.", "A free film of a compound in the phase monoclinic (P2₁/c) with (110) faces, 4 layers of cations thick, at its crystal's own lattice, bare. What changes is the compound."], "method": "Plane-wave PAW DFT in VASP 6.6.1, with static nuclei and a 600 eV cutoff, on a neutral periodic film of Hf8O16 with 14 Å of vacuum and a dipole correction. It was cut from the crystal's r²SCAN+rVV10 structure (indexed on a cell of 5.087, 5.183 and 5.249 Å at 90.0°, 99.3° and 90.0°), with a face of 5.249 × 7.262 Å at 96.5°. Energies are on a 2×1 k-mesh that is shifted off Γ. Levels are on a 2×2 one with Γ, which can miss a band's edge, and so are HSE06's energies, as differences from r²SCAN+rVV10's. One-shot HSE06 is HSE06's energy and levels on r²SCAN+rVV10's orbitals, without self-consistency. There is no vibrational energy, substrate or electrode. The learned potential PET-MAD, with an electrostatic term of ours, relaxed 408 arrangements of a face on 2 cuts of the crystal, with the inside held, and then 21 whole films. It also relaxed 1 start made from the forms that like films take at another thickness or strain, in a smaller cell or in a like compound. With steps from PET-MAD, r²SCAN+rVV10 relaxed 1 structure. No larger cell was searched, and no other phase unless this film or a like one fell into it. Every atom was free, with no symmetry. The other functionals' values are single points on that structure and on its crystal's. By our own marks, a film keeps its phase if at most a twentieth of its middle layers' bonds break, as few are new, and as vectors they lie within 0.42 Å of the crystal's on average. A bond that moves by over 1.2 Å counts as broken.", "known_errors": ["r²SCAN+rVV10's bare surface energies, as means over Wulff shapes, against 17 measured on oxides, nearly all by calorimetry on powders: 28% off on average (our mark is 25%), and 7 are too large in size; the changes between them are 79% off (mark 50%), and 37 of 49 go the right way. This missed our marks. The measurements disagree too: monoclinic ZrO2 has 3.45 J/m² by its heat of solution (Radha et al., 2009), and 1.93 by that of adsorbing water (Drazin and Castro, 2015).", "r²SCAN+rVV10's shifts of the outer atoms, against 18 from diffraction on TiO2, Al2O3, MgO and ZnO: 64% off on average (our mark is 40%), and 12 are too large in size; 16 of 18 have the right sign. This missed our marks.", "The crystals' ionisation energies in HSE06, one-shot or self-consistent, against 9 from photoemission on oxides and GaN: 7% off on average (our mark is 10%), and 3 are too large in size; the changes between them are 71% off (mark 50%), and 24 of 27 go the right way. This missed our marks.", "A search with twice the effort, from another seed, found a lower form, by over 0.02 J/m², in 0 of 40 bare films that keep their phase. The largest gain was 0.00 J/m², or 0% of their mean surface energy.", "The records give the forms so found, but a film with no such start may have missed as much.", "In PBEsol, Quantum ESPRESSO's energies for each area differ from VASP's by 1.1% on average, in 82 of our bare films.", "On average over the 348 of our bare HfO2 films that had both, one-shot HSE06 differs from self-consistent HSE06 by 0.3% in the energy for each area, +0.05 eV (+0.6%) in the ionisation energy and +0.13 eV (+2.5%) in the gap.", "Another code, our DFT code, with its own PAW files, puts the polar, antipolar and tetragonal crystals' r²SCAN+rVV10 energies over the monoclinic's within 2.1 meV per cation of VASP's, and within 3.5%."], "thickness_at_the_crystal's_density_nm": 0.72, "r²SCAN+rVV10_phase": "Of the 34 bonds that its middle has as cut, it has broken 0, and it has made 0 new. As vectors they lie 0.31 Å from the crystal's. The coordination there is 6.4. So it keeps its phase.", "energies": {"about": "The film's energy over that of its crystal, for the area of its two faces, so it's their mean.", "surface_energy_J_per_m2": {"r²SCAN+rVV10": 1.822, "r²SCAN": 1.593, "PBEsol": 1.462, "LDA": 1.654, "one-shot HSE06": 1.447, "HSE06": 1.441, "spread_as_percent_of_the_main_value": 21}, "the_compound's_usual_phase": "monoclinic (P2₁/c)", "the_film's_energy_over_that_phase's_crystal_meV_per_cation": {"r²SCAN+rVV10": 1077.0, "r²SCAN": 941.6, "PBEsol": 864.0, "LDA": 977.5, "one-shot HSE06": 855.0, "HSE06": 851.5}}, "r²SCAN+rVV10_stress": {"about": "The film's stress beyond its crystal's, as the mean of its two faces. It's positive where a face would shrink, and x is along the cell's first axis.", "surface_stress_N_per_m": {"xx": -2.45, "yy": 2.22, "xy": -0.08}}, "levels_eV": {"the_top's_vacuum_over_the_bottom's": {"r²SCAN+rVV10": 0.0, "r²SCAN": 0.0, "PBEsol": 0.0, "LDA": 0.0, "HSE06": 0.0}, "about_the_edges": "Against the vacuum beside each face. The film's own edges are its last filled and first empty levels, wherever in the film they lie. The crystal's edges are those of the bulk, placed by the mean potential at the middle layers' cations, so they leave out surface states and confinement.", "the_film's_own_edges": {"r²SCAN+rVV10": {"top": {"ionisation_energy": 6.23, "electron_affinity": 1.85}, "bottom": {"ionisation_energy": 6.23, "electron_affinity": 1.85}, "gap": 4.39}, "one-shot HSE06": {"top": {"ionisation_energy": 6.98, "electron_affinity": 1.58}, "bottom": {"ionisation_energy": 6.98, "electron_affinity": 1.58}, "gap": 5.4}, "HSE06": {"top": {"ionisation_energy": 6.92, "electron_affinity": 1.65}, "bottom": {"ionisation_energy": 6.92, "electron_affinity": 1.65}, "gap": 5.27}}, "the_crystal's_edges": {"r²SCAN+rVV10": {"top": {"ionisation_energy": 6.24, "electron_affinity": 1.69}, "bottom": {"ionisation_energy": 6.24, "electron_affinity": 1.69}, "gap": 4.56}, "one-shot HSE06": {"top": {"ionisation_energy": 6.98, "electron_affinity": 1.23}, "bottom": {"ionisation_energy": 6.98, "electron_affinity": 1.23}, "gap": 5.75}, "HSE06": {"top": {"ionisation_energy": 6.92, "electron_affinity": 1.26}, "bottom": {"ionisation_energy": 6.92, "electron_affinity": 1.26}, "gap": 5.65}}}, "r²SCAN+rVV10_structure": {"about": "Coordinations are Hoppe's effective ones, with their weighted bond lengths. An anion's charge is Bader's, with its hydrogens'. A face's anions are those down to 1.2 Å under its outer layer of cations.", "space_group_within_0.05_A": "P-1", "its_cut_leaves_two_like_faces": true, "the_crystal": {"coordination": 6.8, "bond_A": 2.125, "bader_charge_e": 2.65, "anions": ["4 O on 3 cations at 2.08 Å, -1.30 e", "4 O on 4 cations at 2.19 Å, -1.35 e"]}, "layers_of_cations_from_the_top": {"coordination": [5.3, 6.4, 6.4, 5.3], "bond_A": [2.063, 2.111, 2.111, 2.063], "bader_charge_e": [2.57, 2.62, 2.62, 2.57]}, "spacings_between_them_A": [1.183, 2.404, 1.183], "their_changes_from_the_crystal's_percent": [-21.4, 14.4, -21.4], "each_face's_anions_and_any_foreign_ones_inside": {"top": ["1 O on 2 cations at 1.98 Å, -1.24 e", "4 O on 3 cations at 2.10 Å, -1.31 e"], "bottom": ["1 O on 2 cations at 1.98 Å, -1.24 e", "4 O on 3 cations at 2.10 Å, -1.31 e"]}, "cell_A": [[5.249, 0.0, 0.0], [-0.822, 7.215, 0.0], [0.0, 0.0, 19.7]], "fractional_positions": {"O": "0.5228 0.5529 0.6444; 0.0502 0.5618 0.6424; 0.6394 0.9650 0.6388; 0.1631 0.0449 0.6285; 0.9260 0.2913 0.5650; 0.4388 0.3429 0.5417; 0.0460 0.7754 0.5398; 0.5453 0.7681 0.5327; 0.6457 0.0734 0.4673; 0.1450 0.0661 0.4602; 0.7523 0.4986 0.4583; 0.2651 0.5503 0.4349; 0.0278 0.7965 0.3715; 0.5515 0.8767 0.3612; 0.1409 0.2796 0.3576; 0.6683 0.2886 0.3556", "Hf": "0.2397 0.3305 0.6239; 0.3247 0.7902 0.6181; 0.7713 0.5400 0.5645; 0.8485 0.0069 0.5575; 0.3425 0.8346 0.4425; 0.4198 0.3015 0.4355; 0.8664 0.0512 0.3818; 0.9514 0.5109 0.3761"}}, "run_times": ["a crystal's r²SCAN+rVV10 relaxation in VASP, with steps from PET-MAD, 3 runs (12 to 24 atoms): 415 to 482 s each on 16 vCPUs (AMD EPYC).", "a search of the faces with the learned potential PET-MAD, 3 runs (24 atoms): 82 to 271 s each on 16 vCPUs (Intel Xeon).", "a film's r²SCAN+rVV10 relaxation in VASP, with steps from PET-MAD (24 atoms): 344 s on 8 vCPUs (AMD EPYC).", "relaxations with the learned potential PET-MAD, 2 runs (24 atoms): 16 to 30 s each on 8 vCPUs (AMD EPYC).", "a film's single points in VASP, in r²SCAN+rVV10, r²SCAN, PBEsol and the LDA, with Bader's charges by critic2 (24 atoms): 302 s on 8 vCPUs (AMD EPYC).", "a film's one-shot HSE06 single point in VASP, after one in r²SCAN+rVV10 (24 atoms): 306 s on 16 vCPUs (Intel Xeon).", "a film's HSE06 single point in VASP, after one in r²SCAN+rVV10 (24 atoms): 1,118 s on 16 vCPUs (AMD EPYC).", "a crystal's single points in VASP, in r²SCAN+rVV10, r²SCAN, PBEsol and the LDA, with Bader's charges by critic2 (12 atoms): 161 s on 8 vCPUs (AMD EPYC).", "a crystal's one-shot HSE06 single point in VASP, after one in r²SCAN+rVV10, 2 runs (12 atoms): 135 to 168 s each on 8 vCPUs (AMD EPYC).", "a crystal's HSE06 single point in VASP, after one in r²SCAN+rVV10, 2 runs (12 atoms): 583 to 1,142 s each on 32 vCPUs (AMD EPYC).", "a crystal's single points in VASP, in r²SCAN+rVV10, r²SCAN, PBEsol and the LDA, with Bader's charges by critic2 (12 atoms): 176 s on 16 vCPUs (AMD EPYC).", "a crystal's r²SCAN+rVV10 relaxation in VASP, with steps from PET-MAD, 6 runs (12 atoms): 264 to 519 s each on 8 vCPUs (AMD EPYC)."]}